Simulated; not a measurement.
{"formula": "Zr4CrZn3", "space_group": "P4/mmm", "property": "orbital make-up of the electronic states", "method": {"name": "r²SCAN, with Löwdin's projections of the states", "program": "our DFT code", "known_error": "In our tests on 61 crystals, our DFT code and VASP agreed within 0.05 eV on a centre and 1 point on a share nine times in ten, but another choice of orbitals often changes a share by 10 to 60% of itself, and typically moves a centre by 0.1 eV, or by 0.3 for an early metal's d and 0.7 for a metal's p."}, "notes": ["Our DFT code projects the states on free atoms' orbitals, made orthogonal by Löwdin's method, and our own script averages over energy, so counts and shares are approximate.", "A shell's centre is the mean energy of the middle 80% of its filled states, over all its element's atoms, and its marks are the means around their 10% and 90% points. Its count includes its share of the bonds, so a formally empty shell has one too.", "In our tests against measurement (in arXiv:1505.05245 and arXiv:2007.11150), r²SCAN put the d states of Zn and Cd 1.6 to 3.2 eV too high.", "Energies are from the Fermi level, and states are counted down to −17 eV. A shell may have gaps between its marks, so its centre is a mean and needn't be a level. Weight in a distant band can pull a mark far out, and the centre too.", "Densities of states are of both spins, and are converged to about 5%, except beside narrow peaks and in dips. Those at the Fermi level are averaged over about 0.1 eV, so beside a steep edge they take in its tail.", "The rest of the states lies in shells that aren't named, such as most elements' outer s, or in no orbital, as between the atoms. Most metals' empty p shells aren't projected on, so their neighbours' counts and shares take in part of that weight.", "The remaining notes are on the crystal's structure and ground state.", "r²SCAN puts the magnetic metals Cr, Fe and Co too low in energy beside many of their compounds, so one that has been made can seem unstable, most of all where that element is among its competing phases.", "r²SCAN can give a metal moments that are too large, or that the real one lacks, and can choose the wrong order."], "caution": "The crystal's structure or ground state is in some doubt; see the notes after the results.", "values": {"filled_shells": {"Zr 4d": {"electrons_per_atom": 3.4, "centre_eV": -1.79, "lower_mark_eV": -4.6, "upper_mark_eV": -0.4}, "Cr 3d": {"electrons_per_atom": 5.0, "centre_eV": -1.95, "lower_mark_eV": -2.9, "upper_mark_eV": -0.6}, "Zn 3d": {"electrons_per_atom": 9.9, "centre_eV": -7.3, "lower_mark_eV": -7.5, "upper_mark_eV": -7.1}}, "states_at_the_fermi_level_per_eV_per_atom": 0.54, "mean_states_per_eV_per_atom_in_ranges_from_the_fermi_level": {"−1.5 to 0 eV": 0.79, "−0.3 to 0 eV": 0.54, "0 to 0.3 eV": 0.51, "0 to 1.5 eV": 0.81}, "shares_at_the_fermi_level_percent": {"Zr 4d": 58, "Cr 3d": 22, "Zn 3d": 1, "the rest": 20}, "states_at_the_fermi_level_per_eV_per_atom_of_its_element": {"Zr 4d": 0.62, "Cr 3d": 0.93, "Zn 3d": 0.008}}, "structure": {"cell": {"a": 3.297, "c": 13.49}, "sites": [["Zr", "2g", 0, 0, 0.1236], ["Zr", "2g", 0, 0, 0.3748], ["Cr", "1c", 0.5, 0.5, 0], ["Zn", "1d", 0.5, 0.5, 0.5], ["Zn", "2h", 0.5, 0.5, 0.2506]], "relaxed_in": "r²SCAN", "starting_structure": "a calculated one from the Alexandria database"}, "ground_state": {"method": "r²SCAN", "program": "our DFT code", "energy_above_hull_meV_per_atom": 55, "magnetic_order": "ferromagnetic", "kind_of_order_is_decided_in_this_method": false}, "notes_on_the_results": {"notes": ["Within 1.5 eV of the Fermi level the density of states, per eV and atom and averaged over about 0.1 eV, is highest (1.13) at −0.60 eV. It stays above half of that from −2.63 to −0.23 eV, which reaches beyond those 1.5 eV. Within 1.5 eV of the Fermi level it is lowest (0.48) at +0.20 eV.", "The remaining notes are on the crystal's structure and ground state.", "The magnetic order is undecided, since the lowest states are too close to rank with confidence."]}, "run_times": {"this_property": ["Our DFT code, r²SCAN single point with density of states (8 atoms, 363 k-points, 2,000-point k-mesh for the density of states, spin-polarised): 31 s on 16 vCPUs (AMD EPYC)."]}}